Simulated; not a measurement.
{"formula": "KMgF3", "space_group": "Pm-3m", "property": "the optical frequencies, with the atoms that move in each", "method": {"name": "lattice dynamics at Γ, starting from the crystal as relaxed in B3LYP", "program": "our DFT code", "run_in": "B3LYP", "as_run": ["Our DFT code calculated the vibrations at Γ by perturbation theory in B3LYP, for the relaxed crystal."], "in_general": "The harmonic frequencies at the zone centre of the primitive cell are calculated in the ground state's own method and magnetic order, for a metal or an insulator. They leave out the longitudinal shift, anharmonicity and the rest of the zone, so they can't show that a crystal is stable. Against 15 or more crystals' measurements, r²SCAN's and HSE06's highest frequency was typically 2 or 3% off, more if soft. Our DFT code gives the force constants, or VASP the forces on displaced atoms, from which our own scripts take them. The scripts impose the crystal's symmetry and the acoustic sum rule, and find the modes."}, "notes": ["Our DFT code calculated the vibrations at Γ by perturbation theory in B3LYP, for the relaxed crystal."], "values": {"lowest_optical_vibration_at_Γ_in_cm⁻¹": 147, "highest_vibration_at_Γ_without_the_longitudinal_shift_in_cm⁻¹": 432}, "structure": {"cell": {"a": 4.022}, "sites": [["K", "1a", 0, 0, 0], ["Mg", "1b", 0.5, 0.5, 0.5], ["F", "3c", 0, 0.5, 0.5]], "relaxed_in": "B3LYP", "starting_structure": "a measured one from the Crystallography Open Database"}, "notes_on_the_results": {"notes": ["Optical vibrations at Γ in cm⁻¹, each with the element that has the largest share of its kinetic energy: 147 (×3, 67% K), 189 (×3, 100% F), 293 (×3, 50% F), 432 (×3, 74% F). In a polar crystal these are the transverse frequencies.", "Each element's frequency in cm⁻¹, if one of its atoms moved in every primitive cell, all in step, with the other atoms held, as a root mean square over sites and directions: K 123, Mg 303 and F 273. The root mean square of all the frequencies at Γ, with the three acoustic ones as zero, is 257 cm⁻¹."]}, "run_times": {"this_calculation": ["Our DFT code, B3LYP DFPT Γ-point phonons with their ground state (5 atoms, 128 k-points): 41 s on 16 vCPUs (AMD EPYC)."]}}